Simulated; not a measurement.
{"formula": "Ba4SeS3", "space_group": "Cmmm", "property": "point defect", "of": {"defect": "interstitial H"}, "method": {"name": "r²SCAN+rVV10 supercell at one k-point, searched from several starting structures in PBEsol, corrected for its size, and set against HSE06's band edges", "program": "VASP 6.6.1, with our DFT code for the band edges and the permittivity, and pydefect 0.10.1 for the correction", "known_error": "Hydrogen's levels were 0.07 eV from measured ones on average in eight semiconductors; formation energies were 0.5 eV off for Schottky and Frenkel pairs, nearly all in halides, and a like calculation of neutral oxygen vacancies was 0.8 eV off."}, "notes": ["Charges from +1 to −1 were calculated, in a supercell of 48 atoms whose images lie 12.1 Å apart. There, at one mean-value k-point, away from Γ, VASP relaxed 13 defect structures with PBEsol, and then, with r²SCAN+rVV10, the best at each charge that the defect held. A relaxation stops, often at its first step in the second functional, once it is predicted to gain under 4 meV more in the first or 8 meV in the second, and that gain is counted. One that runs out of steps may have up to 50 meV left. The size correction (after Kumagai and Oba) uses a static permittivity of 12.7.", "Only its likeliest places were calculated, so a lower one may have been missed. Only the nearest neighbours are listed, so longer bonds may be left out. HSE06 often makes so wide a gap too narrow, by a few tenths of an eV or, in the widest, by over 2 eV, so levels may lie further from one edge or both than is given, and one just inside the true gap may be missed. The edges' error also passes into the formation energies of charged states, and of those with a shallow or localised carrier.", "The remaining notes are on the crystal's structure and ground state.", "The gap in r²SCAN+rVV10 is typically 20 to 30% too narrow, by our tests."], "values": {"host_band_gap_eV": 2.99, "stable_charges": [1, -1], "transition_levels": [{"charges": "+1/-1", "above_valence_band_eV": 1.93, "below_conduction_band_eV": 1.06}], "formation_energy_with_fermi_level_at_valence_band_top_eV": {"+1": -0.28, "-1": 3.59}, "formation_energy_with_fermi_level_in_mid_gap_eV": 1.22, "growth_for_these_energies": {"favours_the_defect": "most", "chemical_potentials_from_elements_at_0_K_eV": {"H": -0.71}, "in_equilibrium_with": ["H₂ gas at 1000 K and 1 bar"]}}, "structure": {"cell": {"a": 9.118, "b": 12.894, "c": 4.558}, "sites": [["Ba", "4g", 0.2446, 0, 0], ["Ba", "4j", 0, 0.2473, 0.5], ["Se", "2c", 0.5, 0, 0.5], ["S", "2d", 0, 0, 0.5], ["S", "4e", 0.25, 0.25, 0]], "relaxed_in": "r²SCAN+rVV10", "starting_structure": "a calculated one from the Alexandria database"}, "ground_state": {"method": "r²SCAN+rVV10", "program": "our DFT code", "energy_above_hull_meV_per_atom": 5, "magnetic_order": "none"}, "notes_on_the_results": {"notes": ["Aligned by the mean electrostatic potential, HSE06's valence-band top lies 0.37 eV below r²SCAN+rVV10's, and its conduction-band bottom 0.29 eV above r²SCAN+rVV10's, whose gap is 2.33 eV with the supercell's settings. Unless it is said below, a deep level stays put while those edges move, so its depth changes by that edge's shift.", "The level (+1/−1) takes more than one electron at once (negative U), and there the charge 0 lies 0.48 eV higher with its electron self-trapped (and its self-interaction taken out).", "At a charge of +1, it has 1 S at 1.36 Å. At a charge of −1, it has 4 Ba at 2.57 Å and 4 S at 3.01 Å.", "The following capture's numbers are only for information, and aren't settled, since one of its two states is never stable. At a charge of 0 the defect can capture a hole from the valence-band top, which frees 2.42 eV. The atoms then move, by 4.6 amu^½ Å in mass-weighted distance, and give 1.32 eV to phonons, so the emission peaks at 1.10 eV. Of that relaxation, 0.23 eV is the correction for the cell's size, mostly for the ions' polarisation beyond it. The motion and its forces are only those within the cell. By the forces that set off that motion, the phonons' mean energy is 131 meV, and so the Huang–Rhys factor is 10. That makes the band 0.98 eV wide at half its height in the cold, and 0.98 eV at 300 K. The two states' parabolas cross 0.23 eV up, which is the classical barrier to capture without light. Any error in HSE06's gap passes into these energies. This capture is at the level (+1/0), 2.42 eV above the valence-band top and 0.58 eV below the conduction-band bottom. That isn't among the levels above, since the state at a charge of 0 misses being stable by 0.48 eV where it comes nearest. In that state the electron traps itself. 37% of its orbital is on one S, with 22% on one H nearby. The S's bond to H, of 1.36 Å, lengthens by 0.32 Å, and its 6 bonds to Ba, of 3.35 to 3.38 Å, shorten by between 0.05 and 0.15 Å. The S moves 0.18 Å relative to those neighbours.", "With the Fermi level at the valence-band top, the formation energy is 2.14 eV at a charge of 0. By these runs that charge is never stable.", "H₂ is taken as no richer than at 1000 K and 1 bar, and all else is at 0 K. Steam and hydrogen's other gaseous compounds are counted only as solids at 0 K, so in a crystal that hydrogen reduces easily the true formation energy is higher. With the Fermi level less than 0.28 eV above the valence-band top its energy is below zero, so it would form until it had pushed the Fermi level back."]}, "run_times": {"this_property": ["Our DFT code, r²SCAN single point, 2 runs (8 atoms): 7 s (32 k-points) and 11 s (128 k-points) on 4 vCPUs (AMD EPYC).", "Our DFT code, r²SCAN single point with band energies, 2 runs (8 atoms, 32 k-points): 9 s (bands at 15 k-points) and 15 s (bands at 63 k-points) on 4 vCPUs (AMD EPYC).", "Our DFT code, HSE06 single point with band energies (8 atoms, 45 k-points, bands at 3 k-points): 53 s on 16 vCPUs (Intel Xeon).", "Our DFT code, r²SCAN single point with band energies (8 atoms, 105 k-points, bands at 4 k-points): 14 s on 4 vCPUs (Intel Xeon).", "Our DFT code, r²SCAN DFPT Γ-point phonons, permittivity and Born charges with their ground state (8 atoms, 54 k-points, further k-points of its own for the field's response): 37 s on 16 vCPUs (Intel Xeon).", "pydefect, finite-size charge corrections, 19 runs: 2 to 4 s each on 4 vCPUs, summing to 41 s.", "Its runs, timed or not, include those on the perfect crystal, and any on an element, but not those behind its hull of competing phases."]}}